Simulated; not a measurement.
{"formula": "BaAu2Zn5", "space_group": "Immm", "property": "electric field gradients and quadrupole couplings", "method": {"name": "r²SCAN", "program": "dft", "known_error": "These runs use's own PAW data, which differ from the ground state's."}, "notes": ["The gradients are for atoms at rest. Vzz is the tensor's principal value of largest size. A coupling is the size of eQVzz/h, for the isotope's tabulated quadrupole moment Q (Stone, IAEA, INDC(NDS)-0833, 2021). A site's number counts its element's sites in the structure's order.", "Spin–orbit coupling is left out, which can move the gradients at and beside Au. In our tests it moved some heavy elements' by next to nothing, and Bi's in Bi₂Se₃ by over half."], "caution": "Some of these results are doubtful; see the notes after them.", "structure": {"cell": {"a": 4.299, "b": 7.252, "c": 10.29}, "sites": [["Ba", "2a", 0, 0, 0], ["Au", "4j", 0.5, 0, 0.2551], ["Zn", "2d", 0.5, 0, 0.5], ["Zn", "8l", 0, 0.1794, 0.3599]], "relaxed_in": "r²SCAN", "starting_structure": "a calculated one from the Alexandria database"}, "values": {"sites": {"Ba": {"Vzz_1e21_V_per_m2": 9.23, "asymmetry": 0.46, "isotope": "137Ba", "quadrupole_coupling_size_MHz": 52.7, "highest_NQR_line_MHz": 27.2}, "Au": {"Vzz_1e21_V_per_m2": -10.2, "asymmetry": 0.16, "Vzz_axis": "along c (towards a neighbouring Zn)", "isotope": "197Au", "quadrupole_coupling_size_MHz": 135, "highest_NQR_line_MHz": 67.7}, "Zn1": {"Vzz_1e21_V_per_m2": -7.46, "asymmetry": 0.42, "isotope": "67Zn", "quadrupole_coupling_size_MHz": 22.0, "highest_NQR_line_MHz": 6.4}, "Zn2": {"Vzz_1e21_V_per_m2": -3.21, "asymmetry": 0.21, "isotope": "67Zn", "quadrupole_coupling_size_MHz": 9.46, "highest_NQR_line_MHz": 2.81}}}, "ground_state": {"method": "r²SCAN", "program": "dft", "energy_above_hull_meV_per_atom": 84, "magnetic_order": "none"}, "notes_on_the_results": {"notes": ["By Löwdin's projections in the DFT code, Au's d orbitals hold 9.76 electrons, and dxy + dx²−y² − (dxz + dyz)/2 − dz² is +0.02, with z along the axis of Vzz. These counts move charge from anions to cations, so they compare only between sites with like neighbours, and to about 0.03 electron. A positive imbalance makes Vzz more positive, but uneven p orbitals, which aren't counted, often outweigh it.", "The gradient at Au is less sure than the known error says. Those of linear gold(I) were 11 to 38% too small, and those of square-planar gold(III) up to 1.9 mm/s off, most of all where the measured one is near zero.", "At Ba, Zn1 and Zn2, a coarser mesh of k-points may change the gradient by up to a quarter, or by 0.04 × 10²¹ V/m² where it is small."]}, "run_times": {"this_property": ["r²SCAN single point with electric field gradients (8 atoms, 2,560 k-points): 1.9 min on 4 vCPUs (Intel Xeon).", "r²SCAN single point with electric field gradients on a coarser k-mesh as a check (8 atoms, 1,215 k-points): 70 s on 4 vCPUs (Intel Xeon).", "r²SCAN single point (8 atoms, 576 k-points): 38 s on 4 vCPUs (AMD EPYC).", "Together these used 15 vCPU-minutes."]}}